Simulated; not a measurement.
{"formula": "MoSe1.267Te0.733", "space_group": "P6_3/mmc", "property": "random alloy", "of": {"alloy": "Mo(Se1-xTex)2", "x": 0.367}, "method": {"name": "r²SCAN+rVV10 on a special quasirandom cell of 90 atoms, at 0 K and without the entropy of mixing; the gap is HSE06's without spin–orbit coupling, self-consistent on one k-point, plus what a dense mesh adds in the end members, and with degenerate band edges averaged", "program": "The DFT code, and icet 4.0 for the arrangement", "known_error": "In our tests on 150 semiconductors to which it gave 1 to 4 eV, HSE06 missed the measured gap by 0.3 eV on average, and was up to about 1 eV too narrow in ionic ones; in 15 alloys, mostly of tetrahedral semiconductors, its bowing was 0.2 eV off on average."}, "notes": ["The distances are means over each shared site's 3 nearest atoms.", "The formation energy is relative to bcc Mo, trigonal Se and trigonal Te.", "Our list of phases has no other structure of this formula, so none was compared.", "Coordinates of k are in the reciprocal axes of the conventional cell."], "values": {"band_gap_eV": 1.33, "band_gap_with_spin_orbit_eV": 1.32, "gap_type": "indirect", "valence_top_at": "Γ", "conduction_bottom_at": "near k = (0.18, 0.18, 0)", "least_direct_gap_eV": 1.74, "gaps_to_the_conduction_edge_at_other_points_eV": {"K": 1.63}, "bowing_at_this_x_eV": -0.04, "end_members_gaps_in_this_structure_eV": {"MoSe2": 1.39, "MoTe2": 1.21}, "mixing_energy_meV_per_atom": 15.1, "interaction_parameter_eV_per_shared_site": 0.097, "formation_energy_eV_per_atom": -0.575, "density_g_per_cm3": 7.06, "volume_Å3_per_atom": 22.71, "volume_above_vegards_law_percent": 1.4, "mean_nearest_neighbour_distances_Å": {"Mo–Se": 2.54, "Mo–Te": 2.71}}, "structure": {"cell": {"a": 3.387, "c": 13.719}, "sites": [["Mo", "2c", "1/3", "2/3", 0.25], [{"Se": 0.633, "Te": 0.367}, "4f", "1/3", "2/3", 0.6253]], "relaxed_in": "r²SCAN+rVV10", "starting_structure": "one between the relaxed MoSe2 and MoTe2, both begun in the structure of MoSe2, which is a calculated one from the Materials Project"}, "ground_state": {"method": "r²SCAN+rVV10", "program": "dft", "energy_above_hull_meV_per_atom": 15}, "notes_on_the_results": {"notes": ["The structure is the supercell's average, in MoSe2's symmetry, and the atoms lie up to 0.24 Å from its sites. A learned potential took the relaxation's first steps, and DFT finished it."]}, "run_times": {"this_property": ["r²SCAN+rVV10 single point, 5 runs (6 atoms): from 12 s (432 k-points) to 28 s (98 k-points, spin-polarised) on 4 vCPUs (Intel Xeon), summing to 87 s.", "r²SCAN+rVV10 relaxation, 6 runs (6 atoms): from 26 s (98 k-points, 2 steps) to 2.1 min (98 k-points, 10 steps) on 4 vCPUs, summing to 5.5 min.", "r²SCAN+rVV10 relaxation (90 atoms, 2×2×2 k-mesh, 6 steps): 43 min on 16 vCPUs (Intel Xeon).", "r²SCAN+rVV10 single point with band energies, 7 runs (6 atoms): from 7 s (300 k-points, bands at 8 k-points) to 19 s (243 k-points, bands at 91 k-points) on 4 vCPUs, summing to 73 s.", "r²SCAN+rVV10 single point with band energies (90 atoms, 1 k-point, bands at 5 k-points): 6.5 min on 16 vCPUs (Intel Xeon).", "The learned potential PET-MAD, first guess at the structure, which DFT may not use (6 atoms): 10 s on 4 vCPUs (Intel Xeon).", "The learned potential PET-MAD, relaxations of the shaken end members, with the choice of their supercell (90 atoms): 37 s on 4 vCPUs (Intel Xeon).", "HSE06 single point with band energies, 4 runs (6 atoms, bands at 4 k-points): from 23 s (128 k-points) to 72 s (15 k-points) on 16 vCPUs, summing to 3.3 min.", "icet and the learned potential PET-MAD, search for a special quasirandom structure, and its relaxation to start DFT from (90 atoms): 43 s on 4 vCPUs (Intel Xeon).", "r²SCAN+rVV10+SOC single point with band energies, 2 runs (6 atoms, 15 k-points, bands at 4 k-points): 24 to 38 s each on 4 vCPUs.", "HSE06 single point with unfolded bands (90 atoms, 1 k-point, bands at 3 k-points): 18 min on 32 vCPUs (AMD EPYC).", "Together these used 24 vCPU-hours.", "Its runs, timed or not, include those on its pure end members."]}}